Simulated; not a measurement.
{"formula": "ErPdBi", "space_group": "F-43m", "property": "relaxed structure and ground state", "method": {"name": "rVV10", "program": "VASP 6.6.1", "in_general": "The crystal is relaxed with density functional theory in VASP, a plane-wave PAW code, using rVV10, a nonlocal van der Waals functional, with spin. DFT starts from a learned potential's guess (PET-MAD or PET-OMat) where that lies near the starting structure, and from the starting structure too where the guess goes far. A few collinear magnetic orders are tried wherever a moment survives, and the relaxation keeps the starting symmetry unless such an order lowers it. All this is at 0 K, for perfectly ordered crystals, without zero-point energy, spin–orbit coupling or a Hubbard U. VASP gives the energies, forces and stresses, and our own optimiser moves the atoms and the cell, with the stress corrected for the finite cutoff.", "caveats": ["Holding 4f in the core can leave false steps in formation energy against La and Lu, which keep it in the valence. We haven't measured them in rVV10. A frozen 4f shell overstates the lanthanides' contraction. In our r²SCAN tests against measured cells, insulators' volumes were typically 2% too large with Pr or Nd and 1 to 2% too small with Dy to Tm, against 0.5% too large with Y, La or Lu.", "Our PAW files hold the 4f electrons of Er in the core, as those of a trivalent ion, so its 4f moments and levels are left out unless a method treats that shell by name."]}, "notes": ["Er is calculated as trivalent, with its 4f electrons held in the core, so their moment and levels are left out.", "Holding 4f in the core can leave false steps in formation energy against La and Lu, which keep it in the valence. We haven't measured them in rVV10. A frozen 4f shell overstates the lanthanides' contraction. In our r²SCAN tests against measured cells, insulators' volumes were typically 2% too large with Pr or Nd and 1 to 2% too small with Dy to Tm, against 0.5% too large with Y, La or Lu."], "values": {"volume_Å3_per_atom": 25.56, "density_g_per_cm3": 10.45, "formation_energy_eV_per_atom": -0.865, "band_gap_eV": 0.0, "magnetic_order_without_4f_moments": "none"}, "structure": {"cell": {"a": 6.744}, "sites": [["Er", "4a", 0, 0, 0], ["Pd", "4c", 0.25, 0.25, 0.25], ["Bi", "4b", 0.5, 0.5, 0.5]], "relaxed_in": "rVV10", "starting_structure": "a calculated one from the Materials Project", "before_relaxation": {"space_group": "F-43m", "cell": {"a": 6.642}, "sites": [["Er", "4a", 0, 0, 0], ["Pd", "4c", 0.25, 0.25, 0.25], ["Bi", "4b", 0.5, 0.5, 0.5]]}}, "notes_on_the_results": {"notes": ["Relaxed ErPdBi: space group F-43m, 3 atoms in the primitive cell, 25.56 Å³ per atom, 10.45 g/cm³", "Neighbours: Er has 4 Pd at 2.92 Å and 6 Bi at 3.37 Å. Pd has 4 Bi at 2.92 Å and 4 Er at 2.92 Å. Bi has 4 Pd at 2.92 Å and 6 Er at 3.37 Å.", "Formation energy: −0.865 eV per atom, from hcp Er (space group P6_3/mmc), fcc Pd (space group Fm-3m, ferromagnetic in rVV10, unlike the real metal) and rhombohedral Bi (space group R-3m).", "Magnetism: no moments. No lower state came from starting with parallel spins. Er's 4f moment is left out, since its 4f electrons are held in the core.", "Band gap (rVV10): none, or under 0.05 eV, as the valence and conduction bands touch or nearly do. The density of states at the Fermi level, averaged over about 0.1 eV, is 0.03 per eV per atom."]}, "run_times": {"this_calculation": ["The learned potential PET-OMat, first guess at the structure, which DFT may not use (3 atoms): 15 s on 4 vCPUs (AMD EPYC).", "VASP, rVV10 single point, 3 runs (3 atoms, light settings): from 20 s (7×7×7 k-mesh) to 40 s (7×7×7 k-mesh, spin-polarised) on 16 vCPUs (AMD EPYC), summing to 84 s.", "The learned potential PET-OMat, finite-difference Hessian to precondition DFT's relaxation, 2 runs (3 atoms): 7 to 9 s each on 4 vCPUs (AMD EPYC).", "VASP, rVV10 relaxation, 2 runs (3 atoms, 3 steps): 47 s (7×7×7 k-mesh) and 78 s (11×11×11 k-mesh) on 16 vCPUs (AMD EPYC).", "VASP, rVV10 single point with band energies (3 atoms, 8×8×8 k-mesh, bands at 258 k-points): 55 s on 16 vCPUs (AMD EPYC).", "Together these used 72 vCPU-minutes."]}}